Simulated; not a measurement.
{"formula": "TiTaSi2Sb2", "space_group": "P4mm", "property": "Mössbauer parameters", "of": {"nucleus": "121Sb"}, "method": {"name": "r²SCAN", "program": "dft", "known_error": "In our tests its isomer shifts missed 16 measured ones by 0.5 mm/s on average, and its quadrupole couplings missed 83 measured ones of various elements, three of them Sb's, by 10% in the median."}, "notes": ["The parameters are for atoms at rest. Velocities are for the γ ray of 37.13 keV. The coupling is eQVzz, for the ground level's tabulated quadrupole moment Q of −543 mb (Stone, IAEA, INDC(NDS)-0833, 2021). A site's number counts its element's sites in the structure's order.", "The isomer shift is against InSb, from the density at the nucleus by a straight line that is fitted to the measured shifts of 16 sites. In our tests that line put InSb itself at +0.47 mm/s, and not at zero. How well it ranks similar crystals hasn't been tested.", "Spin–orbit coupling is left out, which can move the gradients at and beside Ta and Sb. In our tests it moved some heavy elements' by next to nothing, and Bi's in Bi₂Se₃ by over half."], "structure": {"cell": {"a": 3.63, "c": 8.2}, "sites": [["Ti", "1a", 0, 0, 0], ["Ta", "1b", 0.5, 0.5, 0.4784], ["Si", "2c", 0.5, 0, 0.2382], ["Sb", "1a", 0, 0, 0.6297], ["Sb", "1b", 0.5, 0.5, 0.8626]], "relaxed_in": "r²SCAN", "starting_structure": "a calculated one from the Open Quantum Materials Database"}, "values": {"sites": {"Sb1": {"isomer_shift_mm_per_s": 0.72, "quadrupole_coupling_mm_per_s": -1.84, "Vzz_1e21_V_per_m2": 4.2, "asymmetry": 0, "Vzz_axis": "along c (towards a neighbouring Ti)"}, "Sb2": {"isomer_shift_mm_per_s": 0.05, "quadrupole_coupling_mm_per_s": -7.19, "Vzz_1e21_V_per_m2": 16.4, "asymmetry": 0, "Vzz_axis": "along c"}}, "mean_isomer_shift_mm_per_s": 0.39}, "ground_state": {"method": "r²SCAN", "program": "dft", "energy_above_hull_meV_per_atom": 46, "magnetic_order": "none"}, "notes_on_the_results": {"notes": ["By Löwdin's projections, Sb1's valence shell holds 1.57 s and 3.38 p electrons, of which the p orbital along the axis of Vzz holds 1.13 electrons, and the two across it 1.13 each on average; Sb2's valence shell holds 1.63 s and 3.45 p electrons, of which the p orbital along the axis of Vzz holds 1.07 electrons, and the two across it 1.19 each on average. These counts move charge from anions to cations, so they compare only between sites with like neighbours, and to about 0.03 electron. In our tests an imbalance of under 0.2 electron followed the gradient poorly. In a few test crystals an s electron was worth about −19 mm/s of shift, and a p electron +1."]}, "run_times": {"this_property": ["r²SCAN single point with electric field gradients (6 atoms, 3,584 k-points): 11 s on 16 vCPUs (AMD EPYC).", "r²SCAN single point with electric field gradients (6 atoms, 1,690 k-points): 22 s on 4 vCPUs (AMD EPYC).", "r²SCAN single point (6 atoms, 784 k-points): 16 s on 4 vCPUs (AMD EPYC).", "Together these used 5.5 vCPU-minutes."]}}